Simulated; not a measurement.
{"formula": "AuSnSe", "space_group": "Pnma", "property": "Mössbauer parameters", "of": {"nucleus": "119Sn"}, "method": {"name": "r²SCAN+rVV10", "program": "dft", "known_error": "In our tests its isomer shifts missed 27 measured ones by 0.12 mm/s on average, and its splittings were typically a quarter off, and too large for tin(II)."}, "notes": ["The parameters are for atoms at rest. Velocities are for the γ ray of 23.87 keV. The splitting has the sign of eQVzz, for the excited level's tabulated quadrupole moment Q of −132 mb (Stone, IAEA, INDC(NDS)-0833, 2021).", "The isomer shift is against CaSnO₃ or SnO₂, from the density at the nucleus by a straight line that is fitted to the measured shifts of 27 sites. How well it ranks similar crystals hasn't been tested.", "Spin–orbit coupling is left out, which can move the gradients at and beside Au and Sn. In our tests it moved some heavy elements' by next to nothing, and Bi's in Bi₂Se₃ by over half."], "structure": {"cell": {"a": 7.016, "b": 5.961, "c": 6.92}, "sites": [["Au", "4c", 0.0022, 0.25, 0.0029], ["Sn", "4c", 0.1468, 0.25, 0.6441], ["Se", "4c", 0.368, 0.25, 0.1325]], "relaxed_in": "r²SCAN+rVV10", "starting_structure": "a calculated one from the Alexandria database"}, "values": {"sites": {"Sn": {"isomer_shift_mm_per_s": 2.77, "quadrupole_splitting_mm_per_s": 2.12, "Vzz_1e21_V_per_m2": -23.6, "asymmetry": 0.72, "Vzz_axis": "at 24° to its shortest bond (to Au)"}}}, "ground_state": {"method": "r²SCAN+rVV10", "program": "dft", "energy_above_hull_meV_per_atom": 80, "magnetic_order": "none"}, "notes_on_the_results": {"notes": ["By Löwdin's projections, Sn's valence shell holds 1.71 s and 2.17 p electrons, of which the p orbital along the axis of Vzz holds 0.93 electrons, and the two across it 0.62 each on average. These counts move charge from anions to cations, so they compare only between sites with like neighbours, and to about 0.03 electron. In our tests such counts followed large changes of a gradient, but not always those of about 10%. In a few test crystals an s electron was worth about +3.6 mm/s of shift, and a p electron −0.4."]}, "run_times": {"this_property": ["r²SCAN+rVV10 single point with electric field gradients, 2 runs (12 atoms): 8 s (300 k-points) and 31 s (672 k-points) on 16 vCPUs.", "r²SCAN+rVV10 single point (12 atoms, 300 k-points): 39 s on 16 vCPUs (Intel Xeon).", "Together these used 21 vCPU-minutes."]}}